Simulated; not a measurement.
{"formula": "C8H12N2O6", "space_group": "P2_1", "property": "relaxed structure and formation energy", "method": {"name": "r²SCAN+rVV10", "program": "dft", "known_error": "On molecular and organic crystals with hydrogen in our tests, none with a Hubbard U, it put 14 formation energies 0.1 eV per atom below their measured enthalpies, and made volumes 5% too small, on average. Its competing phases and elements may have used any of our builds. Put on one zero, their energies agreed within 0.13 meV per atom in nine of ten, but about one magnetic run in fifty ended in another state."}, "notes": ["The hull is built from a list of measured and predicted phases of these elements, in the same method. Most of those were relaxed by a learned potential and then loosely by DFT, which in a few left the potential's cell as it was.", "The formation energy leaves out zero-point energy, which matters with so much hydrogen, and in our tests those of compounds rich in N–H bonds lay 0.06 to 0.19 eV per atom below their measured enthalpies.", "An organic compound can lie far above the hull and still keep, since its bonds change only over high barriers.", "The groups are judged by their atoms' distances, and leave out bonds to metals.", "A label such as C1 counts that element's sites, in the structure's order.", "The formation energy is relative to graphite, H₂ molecules, O₂ molecules and N₂ molecules.", "Our list of phases has no other structure of this formula, so none was compared.", "The gap in r²SCAN+rVV10 is typically 20 to 30% too narrow, by our tests."], "values": {"formation_energy_eV_per_atom": -0.525, "energy_above_hull_meV_per_atom": 194, "cohesive_energy_eV_per_atom": 4.68, "band_gap_eV": 4.63, "gap_is_direct": false, "least_direct_gap_eV": 4.67, "density_g_per_cm3": 1.59, "volume_Å3_per_atom": 8.65, "magnetic_order": "none", "covalent_groups_of_non_metals_per_formula_unit": {"C4H5O6": 1, "C4H7N2": 1}, "dimensions_of_bonding": 1, "is_polar": true, "nearest_neighbours_Å": {"H–O": 0.97, "H–N": 1.03, "C–H": 1.07, "C–O": 1.23, "C–N": 1.33}, "neighbours": {"C1 and C2": "1 H at 1.10 Å, 1 O at 1.41 Å and 2 C at 1.52 to 1.54 Å", "C3 and C6": "2 O at 1.23 to 1.30 Å (125 to 127° apart) and 1 C at 1.52 to 1.54 Å", "C4": "3 H at 1.09 Å and 1 N at 1.45 Å", "C5 and C7": "1 H at 1.07 to 1.08 Å, 1 C at 1.36 Å and 1 N at 1.37 to 1.38 Å (C–C–N 107°)", "C8": "1 H at 1.08 Å and 2 N at 1.33 Å (N–C–N 108°)", "H1 and H2": "1 O at 0.97 to 0.98 Å, facing 1 O at 1.94 to 1.96 Å (O–H···O 121 to 149°)", "H3, H4, H5, H6, H8, H9, H11 and H12": "1 C at 1.07 to 1.10 Å", "H7": "1 N at 1.03 Å, facing 1 O at 1.79 Å (N–H···O 170°)", "H10": "2 O at 1.08 and 1.40 Å (177° apart)", "O1, O2 and O6": "1 H at 0.97 to 1.08 Å and 1 C at 1.30 to 1.41 Å", "O3 and O4": "1 C at 1.23 Å", "O5": "1 C at 1.28 Å and 1 H at 1.40 Å", "N1": "1 H at 1.03 Å and 2 C at 1.33 and 1.37 Å (C–N–C 109°)", "N2": "3 C (1 at 1.33, 1 at 1.38 and 1 at 1.45 Å)"}, "lowest_mixture_of_other_formulas": [{"formula": "(NH4)4(CO3)(HCO3)2·H2O", "space_group": "Fmm2", "share_of_atoms": 0.661, "formation_energy_eV_per_atom": -0.915, "structure_is_from": "the Materials Project"}, {"formula": "C", "share_of_atoms": 0.232}, {"formula": "H2O", "space_group": "R-3", "share_of_atoms": 0.107, "formation_energy_eV_per_atom": -1.067, "structure_is_from": "the Materials Project"}], "energy_above_that_mixture_meV_per_atom": 194}, "structure": {"cell": {"a": 7.595, "b": 7.097, "c": 9.305, "beta": 105.01}, "sites": [["C", "2a", -0.0003, 0, 0.2736], ["C", "2a", 0.0923, 0.1837, 0.2471], ["C", "2a", 0.1724, 0.5441, 0.6744], ["C", "2a", 0.2523, 0.0464, 0.6868], ["C", "2a", 0.2636, 0.6139, 0.2525], ["C", "2a", 0.2704, 0.1469, 0.2053], ["C", "2a", 0.429, 0.5689, 0.3435], ["C", "2a", 0.4655, 0.6239, 0.1196], ["H", "2a", 0.0418, 0.3273, 0.0623], ["H", "2a", 0.1762, 0.3788, 0.8851], ["H", "2a", 0.0943, 0.9227, 0.3632], ["H", "2a", 0.1243, 0.264, 0.3517], ["H", "2a", 0.1324, 0.6257, 0.2748], ["H", "2a", 0.1912, 0.1619, 0.6137], ["H", "2a", 0.1919, 0.6836, 0.0196], ["H", "2a", 0.1928, 0.039, 0.781], ["H", "2a", 0.228, 0.914, 0.6255], ["H", "2a", 0.483, 0.536, 0.7283], ["H", "2a", 0.4704, 0.5366, 0.4604], ["H", "2a", 0.4726, 0.1412, 0.9719], ["O", "2a", 0.0268, 0.7882, 0.8672], ["O", "2a", 0.0438, 0.3903, 0.8577], ["O", "2a", 0.1549, 0.6146, 0.5502], ["O", "2a", 0.2908, 0.2054, 0.0867], ["O", "2a", 0.3217, 0.5012, 0.7696], ["O", "2a", 0.3913, 0.054, 0.304], ["N", "2a", 0.2902, 0.6476, 0.1145], ["N", "2a", 0.4477, 0.0763, 0.7418]], "relaxed_in": "r²SCAN+rVV10", "before_relaxation": {"source": "a measured one from the Crystallography Open Database", "space_group": "P2_1", "cell": {"a": 7.609, "b": 7.587, "c": 9.414, "beta": 105.24}, "sites": [["C", "2a", 0.0022, 0, 0.2692], ["C", "2a", 0.0953, 0.1707, 0.2436], ["C", "2a", 0.1694, 0.5417, 0.6788], ["C", "2a", 0.252, 0.0353, 0.6966], ["C", "2a", 0.2726, 0.6139, 0.2606], ["C", "2a", 0.2738, 0.1376, 0.2008], ["C", "2a", 0.4368, 0.5682, 0.3474], ["C", "2a", 0.4586, 0.6168, 0.1259], ["H", "2a", 0.0243, 0.2919, 0.0632], ["H", "2a", 0.0922, 0.3018, 0.8449], ["H", "2a", 0.1096, 0.9326, 0.3426], ["H", "2a", 0.1324, 0.2218, 0.3408], ["H", "2a", 0.1639, 0.6264, 0.2933], ["H", "2a", 0.1952, 0.1207, 0.6238], ["H", "2a", 0.1995, 0.6717, 0.0469], ["H", "2a", 0.2023, 0.0447, 0.7801], ["H", "2a", 0.2297, 0.9191, 0.6555], ["H", "2a", 0.4668, 0.5616, 0.7297], ["H", "2a", 0.4685, 0.536, 0.4496], ["H", "2a", 0.4922, 0.1293, 0.9576], ["O", "2a", 0.0258, 0.7716, 0.8678], ["O", "2a", 0.0405, 0.3964, 0.8605], ["O", "2a", 0.1524, 0.6172, 0.5621], ["O", "2a", 0.2938, 0.1974, 0.0864], ["O", "2a", 0.3179, 0.4921, 0.769], ["O", "2a", 0.3912, 0.0465, 0.2962], ["N", "2a", 0.2901, 0.6405, 0.1254], ["N", "2a", 0.4471, 0.0694, 0.7435]]}}, "measured": ["Measured at an unlisted temperature: a = 7.609 Å, b = 7.587 Å, c = 9.414 Å and β = 105.24° (Fuller, Acta Crystallographica C, 1995; COD 2003752). The relaxed volume is 7.6% smaller. In the measured cell, the relaxed fractional coordinates put every atom but H within 0.14 Å of its measured place, and every H within 0.85 Å. A measured place of H is often rough, above all where it was found with X-rays, which hardly see H and put it too near the atom that it is bonded to."], "notes_on_the_results": {"notes": ["DFT reaches this structure both by itself and after a learned potential has taken the relaxation's first steps. No distortion of lower symmetry was looked for, except any that an order of spins or orbitals brings, so the crystal may be unstable against one.", "Its volume ends 8% smaller and its cell's b ends 6% shorter than in the measured structure from which it began. The calculation leaves out thermal and zero-point expansion.", "The strongest bonds, judged by their lengths, form chains and separate C₄H₇N₂ groups, and the shortest contact between those is H–O at 1.79 Å. Between atoms other than H it is O–O at 2.78 Å.", "No moments survive from a start with parallel spins.", "The band gap is indirect, from the zone-boundary point k = (0.5, 0, 0) to Γ. The least direct gap lies at the zone-boundary point k = (0.5, 0, 0). Here k is in the reciprocal axes of the conventional cell."]}, "run_times": {"relaxation_and_ground_state": ["The learned potential PET-MAD, first guess at the structure, which DFT may not use (56 atoms): 55 s on 4 vCPUs (AMD EPYC).", "r²SCAN+rVV10 single point, 2 runs (56 atoms, 3×3×3 k-mesh, spin-polarised): 18 to 20 s each on 16 vCPUs (AMD EPYC).", "r²SCAN+rVV10 relaxation, 5 runs (56 atoms): from 13 s (24 k-points, 2 steps) to 42 s (3×3×3 k-mesh, 14 steps) on 16 vCPUs (AMD EPYC), summing to 2.2 min.", "r²SCAN+rVV10 single point with band energies, 3 runs (56 atoms, 24 k-points): from 12 s (bands at 10 k-points) to 36 s (bands at 76 k-points) on 16 vCPUs (AMD EPYC), summing to 70 s.", "Together these used 68 vCPU-minutes."]}}